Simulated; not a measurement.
{"formula": "ScCuGa", "space_group": "P-62m", "property": "orbital make-up of the electronic states", "method": {"name": "r²SCAN, with Löwdin's projections of the states", "program": "our DFT code", "known_error": "In our tests on 61 crystals, our DFT code and VASP agreed within 0.05 eV on a centre and 1 point on a share nine times in ten, but another choice of orbitals often changes a share by 10 to 60% of itself, and typically moves a centre by 0.1 eV, or by 0.3 for an early metal's d and 0.7 for a metal's p."}, "notes": ["Our DFT code projects the states on free atoms' orbitals, made orthogonal by Löwdin's method, and our own script averages over energy, so counts and shares are approximate.", "A shell's centre is the mean energy of the middle 80% of its filled states, over all its element's atoms, and its marks are the means around their 10% and 90% points. Its count includes its share of the bonds, so a formally empty shell has one too.", "Energies are from the Fermi level, and states are counted down to −12 eV, or −17 for Sc 3d, Ga 4s and Ga 4p. A shell may have gaps between its marks, so its centre is a mean and needn't be a level. Weight in a distant band can pull a mark far out, and the centre too.", "Densities of states are of both spins, and are converged to about 5%, except beside narrow peaks and in dips. Those at the Fermi level are averaged over about 0.1 eV, so beside a steep edge they take in its tail.", "The rest of the states lies in shells that aren't named, such as most elements' outer s, or in no orbital, as between the atoms. Most metals' empty p shells aren't projected on, so their neighbours' counts and shares take in part of that weight.", "The d shell of Sc is wide enough to take in part of the neighbours' states, so its weight in the filled states and at the Fermi level can be too high."], "values": {"filled_shells": {"Sc 3d": {"electrons_per_atom": 1.9, "centre_eV": -2.01, "lower_mark_eV": -5.4, "upper_mark_eV": -0.3}, "Cu 3d": {"electrons_per_atom": 9.6, "centre_eV": -3.67, "lower_mark_eV": -4.3, "upper_mark_eV": -3.0}, "Ga 4s": {"electrons_per_atom": 1.2, "centre_eV": -6.67, "lower_mark_eV": -9.0, "upper_mark_eV": -2.4}, "Ga 4p": {"electrons_per_atom": 2.7, "centre_eV": -2.81, "lower_mark_eV": -6.3, "upper_mark_eV": -0.6}}, "states_at_the_fermi_level_per_eV_per_atom": 0.32, "mean_states_per_eV_per_atom_in_ranges_from_the_fermi_level": {"−1.5 to 0 eV": 0.52, "−0.3 to 0 eV": 0.36, "0 to 0.3 eV": 0.32, "0 to 1.5 eV": 0.55}, "shares_at_the_fermi_level_percent": {"Sc 3d": 54, "Ga 4p": 23, "Cu 3d": 6, "Ga 4s": 2, "the rest": 15}, "states_at_the_fermi_level_per_eV_per_atom_of_its_element": {"Sc 3d": 0.52, "Cu 3d": 0.062, "Ga 4s": 0.019, "Ga 4p": 0.22}}, "structure": {"cell": {"a": 6.915, "c": 3.498}, "sites": [["Sc", "3f", 0.404, 0, 0], ["Cu", "1a", 0, 0, 0], ["Cu", "2d", "1/3", "2/3", 0.5], ["Ga", "3g", 0.7383, 0, 0.5]], "relaxed_in": "r²SCAN", "starting_structure": "a calculated one from the Open Quantum Materials Database"}, "ground_state": {"method": "r²SCAN", "program": "our DFT code", "energy_above_hull_meV_per_atom": 28, "magnetic_order": "none"}, "notes_on_the_results": {"notes": ["Within 1.5 eV of the Fermi level the density of states, per eV and atom and averaged over about 0.1 eV, is highest (0.92) at +1.20 eV. Within 1.5 eV of the Fermi level it is lowest (0.31) at +0.30 eV.", "The remaining notes are on the crystal's structure and ground state.", "The crystal lies 28 meV per atom above another structure of this formula, one from Alexandria in space group Imm2."]}, "run_times": {"this_property": ["Our DFT code, r²SCAN single point with density of states (9 atoms, 360 k-points, 2,299-point k-mesh for the density of states): 1.7 min on 4 vCPUs (Intel Xeon)."]}}